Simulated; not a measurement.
{"formula": "Cu4InGa", "space_group": "C2/m", "property": "electric field gradients and quadrupole couplings", "method": {"name": "r²SCAN", "program": "dft", "known_error": "In our tests on 74 crystals, 83 quadrupole couplings of various elements lay typically 10% from the measured ones, and within 25% four times in five, though small ones can be far off."}, "notes": ["The gradients are for atoms at rest. Vzz is the tensor's principal value of largest size. A coupling is the size of eQVzz/h, for the isotope's tabulated quadrupole moment Q (Stone, IAEA, INDC(NDS)-0833, 2021). A site's number counts its element's sites in the structure's order.", "Spin–orbit coupling is left out, which can move the gradients at and beside In. In our tests it moved some heavy elements' by next to nothing, and Bi's in Bi₂Se₃ by over half."], "caution": "Some of these results are doubtful; see the notes after them.", "structure": {"cell": {"a": 8.485, "b": 4.153, "c": 4.87, "beta": 93.99}, "sites": [["Cu", "4i", 0.1894, 0, 0.5847], ["Cu", "4i", 0.3084, 0, 0.1079], ["In", "2a", 0, 0, 0], ["Ga", "2d", 0, 0.5, 0.5]], "relaxed_in": "r²SCAN", "starting_structure": "a calculated one from the Alexandria database"}, "values": {"sites": {"Cu1": {"Vzz_1e21_V_per_m2": 2.96, "asymmetry": 0.36, "Vzz_axis": "at 72° to its shortest bond (to Cu)", "isotope": "63Cu", "quadrupole_coupling_size_MHz": 15.8, "highest_NQR_line_MHz": 8.05}, "Cu2": {"Vzz_1e21_V_per_m2": 2.81, "asymmetry": 0.31, "Vzz_axis": "at 66° to its shortest bond (to Ga)", "isotope": "63Cu", "quadrupole_coupling_size_MHz": 14.9, "highest_NQR_line_MHz": 7.59}, "In": {"Vzz_1e21_V_per_m2": -16.1, "asymmetry": 0.75, "isotope": "115In", "quadrupole_coupling_size_MHz": 300, "highest_NQR_line_MHz": 47.7}, "Ga": {"Vzz_1e21_V_per_m2": -10.3, "asymmetry": 0.86, "isotope": "69Ga", "quadrupole_coupling_size_MHz": 42.5, "highest_NQR_line_MHz": 23.7}}}, "ground_state": {"method": "r²SCAN", "program": "dft", "energy_above_hull_meV_per_atom": 85, "magnetic_order": "none"}, "notes_on_the_results": {"notes": ["By Löwdin's projections, Cu1's d orbitals hold 9.76 electrons, and dxy + dx²−y² − (dxz + dyz)/2 − dz² is −0.01, with z along the axis of Vzz; Cu2's d orbitals hold 9.76 electrons, and dxy + dx²−y² − (dxz + dyz)/2 − dz² is −0.01, with z along the axis of Vzz. These counts move charge from anions to cations, so they compare only between sites with like neighbours, and to about 0.03 electron. A positive imbalance makes Vzz more positive, but uneven p orbitals, which aren't counted, often outweigh it.", "At In and Ga, a coarser mesh of k-points may change the gradient by up to a quarter, or by 0.04 × 10²¹ V/m² where it is small.", "Where the asymmetry is near 1, Vzz's sign and axis say little."]}, "run_times": {"this_property": ["r²SCAN single point with electric field gradients, 2 runs (6 atoms): 33 s (2,240 k-points) and 59 s (4,992 k-points) on 16 vCPUs (Intel Xeon).", "r²SCAN single point (6 atoms, 1,080 k-points): 78 s on 4 vCPUs (Intel Xeon).", "Together these used 30 vCPU-minutes."]}}